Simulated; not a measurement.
{"formula": "ZnIn2Se3S", "space_group": "P1", "property": "Pockels effect", "method": {"name": "r²SCAN perturbation theory for χ⁽²⁾, the Raman tensors and the Born charges, and r²SCAN+rVV10 finite displacements for the vibrations at Γ, in a clamped cell at 0 K and at low optical frequency", "program": "The DFT code, with our own scripts for combining those by Veithen, Gonze and Ghosez's formula", "known_error": "In our tests on ten bulk crystals with gaps over 1.5 eV in r²SCAN, a main entry was typically 16% from the measured one and 0.6 to 1.3 times it, but three or four times off against films of AlN and GaN, and other entries were rougher."}, "notes": ["r is in Voigt's notation, with x along a, y along b and z normal to both. Symmetry gives the entries that aren't listed, and all change sign in the inverted crystal.", "Each largest value is over all polarisations of the light and directions of the field. The field's sense, which isn't given, is the one that makes r positive, and its parts' signs follow that.", "A field E changes the refractive index n by −n³rE/2.", "The electrons' and the ions' parts are given for the six largest entries only.", "The remaining notes are on the crystal's structure and ground state.", "The gap in r²SCAN+rVV10 is typically 20 to 30% too narrow, by our tests."], "structure": {"cell": {"a": 5.64, "b": 5.649, "c": 6.952, "alpha": 66.15, "beta": 66.18, "gamma": 89.61}, "sites": [["Zn", "1a", 0, 0, 0], ["In", "1a", 0.5071, 0.4895, 0.0034], ["In", "1a", 0.756, 0.2444, 0.5091], ["Se", "1a", 0.1366, 0.0735, 0.2685], ["Se", "1a", 0.3513, 0.8616, 0.7384], ["Se", "1a", 0.6067, 0.6475, 0.2692], ["S", "1a", 0.9011, 0.3707, 0.7541]], "relaxed_in": "r²SCAN+rVV10", "starting_structure": "a calculated one from the Open Quantum Materials Database"}, "values": {"largest_r_pm_per_V": 4.64, "largest_n3r_pm_per_V": 79.1, "largest_n3r_over_the_permittivity_along_the_field_pm_per_V": 7.91, "of_the_largest_r": {"light_polarised": "at θ = 58° from z and φ = −43° from x", "field": "at θ = 42° from z and φ = −43° from x", "electrons_part_pm_per_V": 3.8, "ions_part_pm_per_V": 0.84, "clamped_permittivity_along_the_field": 10.0, "vibrations_that_give_most": [{"frequency_cm-1": 107, "part_pm_per_V": 1.18, "kinetic_energy": "49% on In and 37% on Se"}, {"frequency_cm-1": 188, "part_pm_per_V": -0.66, "kinetic_energy": "82% on Se and 11% on Zn"}, {"frequency_cm-1": 298, "part_pm_per_V": 0.47, "kinetic_energy": "84% on S"}]}, "r_pm_per_V": {"r63": -4.01, "r52": -3.49, "r41": -3.46, "r53": 0.5, "r31": 0.34, "r13": 0.27, "r51": 0.21, "r11": 0.21, "r12": 0.18, "r42": -0.17, "r61": 0.17, "r32": -0.15, "r33": 0.12, "r23": 0.11, "r21": -0.06, "r43": -0.06, "r22": -0.04, "r62": -0.03}, "electrons_parts_pm_per_V": {"r63": -3.09, "r52": -3.1, "r41": -3.1, "r53": 0.26, "r31": 0.29, "r13": 0.06}, "ions_parts_pm_per_V": {"r63": -0.91, "r52": -0.39, "r41": -0.36, "r53": 0.23, "r31": 0.06, "r13": 0.21}, "refractive_indices_for_light_polarised": {"at θ = 56° from z and φ = −137° from x": 2.536, "at θ = 35° from z and φ = 57° from x": 2.568, "at θ = 83° from z and φ = −43° from x": 2.576}}, "ground_state": {"method": "r²SCAN+rVV10", "program": "dft", "energy_above_hull_meV_per_atom": 10, "magnetic_order": "none"}, "notes_on_the_results": {"notes": ["The electrons' response keeps r²SCAN's own gap, which is about 1.6 eV on its k-mesh, though a mesh can miss the band edges. The cell is clamped, as above its acoustic resonances, so the part that a piezoelectric strain adds is left out.", "The product n³r is largest for about the same light and field as r.", "The ratio of n³r to the clamped permittivity along the field is largest for about the same light and field as r."]}, "run_times": {"this_property": ["r²SCAN DFPT Raman tensors and χ⁽²⁾ with their ground state (7 atoms, 4×4×4 k-mesh, 384-point k-mesh for the density and further k-points of its own for the field's response): 11 min on 16 vCPUs (AMD EPYC).", "r²SCAN+rVV10 finite-difference Γ-point phonons with their ground state (7 atoms, 96 k-points): 2.3 min on 16 vCPUs (AMD EPYC).", "r²SCAN DFPT permittivity and Born charges with their ground state (7 atoms, 96 k-points, 294-point k-mesh for the density and further k-points of its own for the field's response): 84 s on 16 vCPUs (AMD EPYC).", "Together these used 4.0 vCPU-hours."]}}